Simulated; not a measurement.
{"formula": "Sc2Ti2Ge2C", "space_group": "I4/mmm", "property": "optical response and colour of a metal", "method": {"name": "r²SCAN", "program": "dft", "known_error": "In our tests on 21 metals, its reflectance near 633 nm missed the measured one by 4 percentage points in the median, but by 19 to 28 in copper, TiN and AuAl₂, and in an earlier test by 38 in VN."}, "notes": ["The spectrum is that of independent particles, without local fields or spin–orbit coupling. The free electrons' damping isn't calculated, but taken as 0.1 eV. The transitions between bands are smeared by 0.1 eV, and their lifetimes, which would smooth peaks and dips, are left out.", "A reflectance is a flat surface's at normal incidence, and the colour is that of its mirror reflection in daylight. They and ε are means over polarisations. The film is free-standing and has that mean ε, and the sunlight is AM1.5G. The sphere is far smaller than the wavelength, and a value for a range is a mean over photon energy.", "These are the figures of the magnetic order that is given, and can change much with that order. The plasma energy and colour can be far off if the moments are false.", "The lowest plasmon is taken as the first energy at which ε₁ rises through zero with an ε₂ under 2, or under 5 if that zero is sharp. The strongest peak of energy loss can lie far higher. Over 8 eV ε₁ often grazes zero, so the plasmon can be many eV wide, and another zero could have counted. Its energy hasn't been tested against measurement."], "caution": "The crystal's structure or ground state is in some doubt; see the notes after the results.", "values": {"unscreened_plasma_energy_of_free_electrons_eV": 2.35, "polarisation_of_plasmon_and_onset": "none, as they are those of the mean ε", "lowest_plasmon_eV": 17.04, "interband_onset_eV": null, "reflectance_percent": {"450 nm": 46, "550 nm": 47, "633 nm": 47, "650 nm": 47}, "permittivity_at_633_nm": {"ε1": 7.2, "ε2": 17}, "interband_ε2": {"0.5 eV": 27, "0.75 eV": 23, "1 eV": 20, "1.25 eV": 21, "1.5 eV": 20, "2 eV": 17, "3 eV": 15, "5 eV": 8.8}, "colour_CIELAB": {"L*": 74, "a*": 0, "b*": 0, "C*": 0}, "sunlight_absorbed_by_an_opaque_piece_percent": 52, "daylight_through_a_10_nm_film_percent": 26, "width_of_hyperbolic_range_eV": 0.0, "absorption_of_a_small_sphere_in_water_um2_per_um3": {"400 to 700 nm": 13, "700 to 1350 nm": 4.8}, "mean_interband_ε2_from_800_to_2500_nm": 22}, "structure": {"cell": {"a": 4.098, "c": 14.139}, "sites": [["Sc", "4e", 0, 0, 0.1639], ["Ti", "4c", 0, 0.5, 0], ["Ge", "4e", 0, 0, 0.3648], ["C", "2a", 0, 0, 0]], "relaxed_in": "r²SCAN", "starting_structure": "a calculated one from the Alexandria database"}, "ground_state": {"method": "r²SCAN", "program": "dft", "energy_above_hull_meV_per_atom": 26, "magnetic_order": "ferromagnetic"}, "notes_on_the_results": {"notes": ["The mean ε₁ first rises through zero at 0.43 eV, but with an ε₂ of 36 that is too damped to count as a plasmon. The lowest zero that is sharp, or has little loss, is the plasmon at 17.04 eV.", "The mean ε₂ of the transitions between bands is already over 1 at 0.3 eV, the lowest energy that is looked at, so no onset is given. A clear window, in which it stays under 1 just above the plasmon, is looked for only where the plasmon lies under 5 eV.", "At 633 nm, depending on the polarisation, it reflects 48% across c and 44% along c, a contrast of 4 points.", "The absorption of a small sphere of it in water has no strong, clear peak between 0.5 and 5 eV, but rises to 52 μm² per μm³ by 5 eV. The sphere's plasmon needs ε₁ near −3.5 and a small ε₂.", "From 4.41 eV to 5.29 eV, ε₁ is negative for one polarisation and positive for another, and that is the widest of several such stretches. But to count as hyperbolic it has to be larger in size than ε₂ in both, and no such range is 0.05 eV wide. Within that stretch it comes nearest at 5.04 eV, where ε is −1.2 + 9.0i across c and 1.6 + 7.7i along c.", "The remaining notes are on the crystal's structure and ground state.", "DFT often gives a metal weak moments that the real one lacks, so this one's may not be real."]}, "run_times": {"this_property": ["r²SCAN single point with independent-particle optics (7 atoms, 1,152 k-points, 288-point k-mesh for the optics, 98 bands, k·p interpolation between the k-points, spin-polarised): 92 s on 4 vCPUs (AMD EPYC)."]}}